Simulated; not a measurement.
{"formula": "V5Ir4Pt", "space_group": "P4/mmm", "property": "relaxed structure and formation energy", "method": {"name": "r²SCAN", "program": "dft", "known_error": "On magnetic metals in our tests, it missed measured formation enthalpies by 0.08 eV per atom and volumes by 2% on average. Its competing phases and elements may have used any of our builds. Put on one zero, their energies agreed within 0.13 meV per atom in nine of ten, but about one magnetic run in fifty ended in another state."}, "notes": ["A learned potential took the relaxation's first steps, and DFT finished it. No distortion of lower symmetry was looked for, except any that an order of spins or orbitals brings, so the crystal may be unstable against one.", "The values with spin–orbit coupling rest on a further run, with no atom moved and the spins started along c. All the others leave it out.", "The hull is built from a list of measured and predicted phases of these elements, in the same method. Most of those were relaxed by a learned potential and then loosely by DFT, which in a few left the potential's cell as it was.", "In our tests the cohesive energies of 22 transition metals missed by 0.4 eV per atom on average, and a compound carries its elements' errors in proportion.", "The states at the Fermi level are averaged over about 0.1 eV.", "A label such as V1 counts that element's sites, in the structure's order.", "The formation energy is relative to bcc V, fcc Ir and fcc Pt.", "Our list of phases has no other structure of this formula, so none was compared."], "caution": "Some of these results are doubtful; see the notes after them.", "values": {"formation_energy_eV_per_atom": -0.572, "energy_above_hull_meV_per_atom": 48, "cohesive_energy_eV_per_atom": 6.33, "band_gap_eV": 0.0, "states_at_fermi_level_per_eV_per_atom": 0.96, "unenhanced_sommerfeld_coefficient_mJ_per_K2_per_mol_of_atoms": 2.25, "density_g_per_cm3": 14.7, "volume_Å3_per_atom": 13.76, "magnetic_order": "antiferromagnetic", "kind_of_order_is_decided_in_this_method": true, "net_moment_μB_per_formula_unit": 0.0, "formation_energy_with_spin_orbit_eV_per_atom": -0.572, "band_gap_with_spin_orbit_eV": 0.0, "states_at_fermi_level_with_spin_orbit_per_eV_per_atom": 1.0, "dimensions_of_bonding": 3, "is_polar": false, "nearest_neighbours_Å": {"V–Ir": 2.65, "Pt–Pt": 2.73}, "neighbours": {"V1": "8 Ir at 2.65 Å and 4 V at 2.73 Å [cuboctahedron]", "V2": "8 Ir (4 at 2.65 and 4 at 2.66 Å) and 4 V at 2.73 Å [cuboctahedron]", "V3": "4 Ir at 2.66 Å, 4 V at 2.73 Å and 4 Pt at 2.73 Å [cuboctahedron]", "Ir1": "8 V (4 at 2.65 and 4 at 2.66 Å) and 4 Ir at 2.73 Å [cuboctahedron]", "Ir2": "8 V (4 at 2.65 and 4 at 2.66 Å) and 4 Ir at 2.73 Å [cuboctahedron]", "Pt": "4 Pt at 2.73 Å and 8 V at 2.73 Å [cuboctahedron]"}, "shortest_distances_of_other_pairs_Å": {"Ir–Pt": 3.76}, "lowest_mixture_of_other_formulas": [{"formula": "VIr", "space_group": "Cmmm", "share_of_atoms": 0.8, "formation_energy_eV_per_atom": -0.605, "structure_is_from": "the Materials Project"}, {"formula": "VPt", "space_group": "Pmma", "share_of_atoms": 0.2, "formation_energy_eV_per_atom": -0.678, "structure_is_from": "the Materials Project"}], "energy_above_that_mixture_meV_per_atom": 48}, "structure": {"cell": {"a": 2.732, "c": 18.444}, "sites": [["V", "1a", 0, 0, 0], ["V", "2g", 0, 0, 0.198], ["V", "2g", 0, 0, 0.3951], ["Ir", "2h", 0.5, 0.5, 0.0987], ["Ir", "2h", 0.5, 0.5, 0.2963], ["Pt", "1d", 0.5, 0.5, 0.5]], "relaxed_in": "r²SCAN", "before_relaxation": {"source": "a calculated one from the Alexandria database", "space_group": "P4/mmm", "cell": {"a": 2.746, "c": 18.59}, "sites": [["V", "1a", 0, 0, 0], ["V", "2g", 0, 0, 0.1984], ["V", "2g", 0, 0, 0.3955], ["Ir", "2h", 0.5, 0.5, 0.0986], ["Ir", "2h", 0.5, 0.5, 0.2979], ["Pt", "1d", 0.5, 0.5, 0.5]]}}, "notes_on_the_results": {"notes": ["DFT often gives a metal weak moments that the real one lacks, so this one's may not be real."]}, "run_times": {"relaxation_and_ground_state": ["The learned potential PET-OMat, first guess at the structure, which DFT may not use (10 atoms): 9 s on 4 vCPUs (Intel Xeon).", "r²SCAN single point, 11 runs (10 atoms): from 12 s (392 k-points, light settings) to 2.2 min (392 k-points, spin-polarised, light settings) on 4 vCPUs (AMD EPYC), summing to 6.6 min.", "r²SCAN single point, 5 runs (20 atoms, spin-polarised): from 16 s (196 k-points, light settings) to 52 s (200 k-points, light settings) on 16 vCPUs (AMD EPYC), summing to 2.2 min.", "r²SCAN relaxation, 7 runs: from 12 s (10 atoms, 648 k-points, 4 steps) to 33 s (20 atoms, 169 k-points, spin-polarised, 5 steps) on 16 vCPUs (AMD EPYC), summing to 2.3 min.", "r²SCAN single point with band energies (20 atoms, 324 k-points, bands at 103 k-points, spin-polarised): 54 s on 16 vCPUs (AMD EPYC).", "r²SCAN single point with density of states (20 atoms, 81 k-points, 648-point k-mesh for the density of states, spin-polarised): 21 s on 16 vCPUs (AMD EPYC).", "r²SCAN+SOC single point with density of states (20 atoms, 81 k-points, 648-point k-mesh for the density of states): 96 s on 16 vCPUs (AMD EPYC).", "Together these used 2.4 vCPU-hours."]}}